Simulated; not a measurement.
{"formula": "Nb4AlB", "space_group": "P4/mcc", "property": "optical response and colour of a metal", "method": {"name": "r²SCAN", "program": "dft", "known_error": "In our tests on 21 metals, its reflectance near 633 nm missed the measured one by 4 percentage points in the median, but by 19 to 28 in copper, TiN and AuAl₂, and in an earlier test by 38 in VN."}, "notes": ["The spectrum is that of independent particles, without local fields or spin–orbit coupling. The free electrons' damping isn't calculated, but taken as 0.1 eV. The transitions between bands are smeared by 0.1 eV, and their lifetimes, which would smooth peaks and dips, are left out.", "A reflectance is a flat surface's at normal incidence, and the colour is that of its mirror reflection in daylight. They and ε are means over polarisations. The film is free-standing and has that mean ε, and the sunlight is AM1.5G. The sphere is far smaller than the wavelength, and a value for a range is a mean over photon energy.", "The lowest plasmon is taken as the first energy at which ε₁ rises through zero with an ε₂ under 2, or under 5 if that zero is sharp. The strongest peak of energy loss can lie far higher. Over 8 eV ε₁ often grazes zero, so the plasmon can be many eV wide, and another zero could have counted. Its energy hasn't been tested against measurement."], "structure": {"cell": {"a": 6.06, "c": 5.081}, "sites": [["Nb", "8m", 0.1843, 0.3642, 0], ["Al", "2a", 0, 0, 0.25], ["B", "2c", 0.5, 0.5, 0.25]], "relaxed_in": "r²SCAN", "starting_structure": "a calculated one from the Alexandria database"}, "values": {"unscreened_plasma_energy_of_free_electrons_eV": 3.2, "least_unscreened_plasma_energy_over_polarisations_eV": 2.89, "polarisation_of_plasmon_and_onset": "along c", "lowest_plasmon_eV": 20.42, "interband_onset_eV": null, "reflectance_percent": {"450 nm": 56, "550 nm": 59, "633 nm": 59, "650 nm": 60}, "permittivity_at_633_nm": {"ε1": 2.6, "ε2": 31}, "interband_ε2": {"0.5 eV": 50, "0.75 eV": 39, "1 eV": 36, "1.25 eV": 39, "1.5 eV": 35, "2 eV": 31, "3 eV": 17, "5 eV": 13}, "colour_CIELAB": {"L*": 81, "a*": 0, "b*": 2, "C*": 2}, "sunlight_absorbed_by_an_opaque_piece_percent": 41, "daylight_through_a_10_nm_film_percent": 16, "width_of_hyperbolic_range_eV": 0.0, "absorption_of_a_small_sphere_in_water_um2_per_um3": {"400 to 700 nm": 12, "700 to 1350 nm": 3.4}, "mean_interband_ε2_from_800_to_2500_nm": 39}, "ground_state": {"method": "r²SCAN", "program": "dft", "energy_above_hull_meV_per_atom": 57, "magnetic_order": "none"}, "notes_on_the_results": {"notes": ["The free electrons' plasma energy is 3.20 eV (2.9 across c and 3.8 along c). The plasmon is given for light polarised along c, where the crystal conducts best. That polarisation's ε₁ first rises through zero at 0.63 eV, but with an ε₂ of 37 that is too damped to count as a plasmon. The lowest zero that is sharp, or has little loss, is the plasmon at 20.42 eV.", "For light polarised along c, the ε₂ of the transitions between bands is already over 1 at 0.3 eV, the lowest energy that is looked at, so no onset is given. A clear window, in which it stays under 1 just above the plasmon, is looked for only where the plasmon lies under 5 eV.", "At 633 nm, by axis, ε is 4.1 + 33i across c and −0.29 + 27i along c.", "The absorption of a small sphere of it in water has no strong, clear peak between 0.5 and 5 eV, but rises to 41 μm² per μm³ by 5 eV. The sphere's plasmon needs ε₁ near −3.5 and a small ε₂.", "From 1.65 eV to 2.18 eV, ε₁ is negative for one polarisation and positive for another, and that is the widest of several such stretches. But to count as hyperbolic it has to be larger in size than ε₂ in both, and no such range is 0.05 eV wide. Within that stretch it comes nearest at 2.10 eV, where ε is 1.6 + 31i across c and −1.5 + 27i along c."]}, "run_times": {"this_property": ["r²SCAN single point with independent-particle optics (12 atoms, 300 k-points, 150-point k-mesh for the optics, 157 bands, k·p interpolation between the k-points): 91 s on 4 vCPUs (AMD EPYC)."]}}